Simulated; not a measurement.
{"formula": "La6CrGe2S14", "space_group": "P1", "property": "lattice thermal conductivity", "of": {"temperature_K": 600}, "method": {"name": "the phonons' Boltzmann equation with three-phonon, four-phonon and isotope scattering but none by spins, and wave-like tunnelling between branches, on forces from r²SCAN", "program": "The DFT code, phono3py 4.13 and FourPhonon 1.3, with our own scripts for the force constants", "known_error": "In our test of r²SCAN near 300 K on 7 crystals with such strongly damped phonons, it was typically a factor of 1.4 from the measured value, and mostly too low. None of those was a metal or a magnet, or held hydrogen."}, "notes": ["The crystal is taken as perfectly ordered, and any mixing of its elements on one kind of site, as in a solid solution, would usually lower the conductivity, and greatly if their masses differ widely.", "The conductivity is a mean over directions, for the perfect lattice as it is at 0 K, whether or not that survives to this temperature.", "The force constants were fitted to the forces in 142 randomly displaced supercells, with Born charges found by perturbation theory with PBEsol+U, on the crystal as relaxed in that, with a U of 2.8 eV on Cr.", "The forces are those of the antiferromagnetic state that was calculated, at 0 K. Heat that the spins carry is left out, and so is their scattering of phonons. That scattering would lower the lattice's part, above all where the spins are disordered. In our test at 300 K, MnF₂, MnO and MnTe, and NiO and Fe₂O₃ with a U, came out at 0.7 to 1.4 times their measured conductivities, but Cr₂O₃ at 3.4 times.", "The strongest bonds set the cubic forces' share, which says little of a loosely held atom.", "The carriers' medians are weighted by the heat that each mode carries, and that of the free path needn't be the product of the other two. These medians follow whichever modes still carry the heat, so more scattering can raise them.", "Branches are counted from the lowest at each wavevector.", "The phonons' mesh has 275 wavevectors, and a listed mode's share of the heat is that of all its equivalent wavevectors together. The modes nearest Γ also stand for the longer waves that the mesh misses, so their shares, and those of the lowest frequencies, depend on the mesh. The four-phonon rates are sampled at random, so the lifetime and share of a mode that is scattered mostly that way can be far off.", "Tunnelling between branches is in the conductivity, and is left out of the shares of the heat and of the medians.", "An element's sites are numbered in the order in which the structure lists them.", "The heat capacity and the diffusivity too are the vibrations' alone.", "Wavevectors q are in the reciprocal axes of the conventional cell.", "The remaining notes are on the crystal's structure and ground state.", "r²SCAN can choose the wrong magnetic order, or give one to a crystal that really has none."], "caution": "Some of these results are doubtful; see the notes after them.", "values": {"conductivity_W_per_m_K": 0.82, "conductivity_by_axis_W_per_m_K": {"a": 0.88, "b": 0.8, "c": 0.8}, "principal_conductivities_W_per_m_K": [0.76, 0.81, 0.88], "isotopically_pure_conductivity_W_per_m_K": 0.82, "conductivity_in_100_nm_grains_W_per_m_K": 0.69, "conductivity_by_axis_within_one_100_nm_grain_W_per_m_K": {"a": 0.73, "b": 0.68, "c": 0.68}, "frequency_below_which_heat_is_carried_in_100_nm_grains_cm-1": {"50%": 36, "90%": 83}, "percent_of_heat_by_the_lowest_three_branches_in_100_nm_grains": 84, "lattice_thermal_diffusivity_mm2_per_s": 0.48, "isochoric_heat_capacity_MJ_per_m3_K": 1.71, "heat_carriers": {"median_free_path_nm": 23, "median_speed_km_per_s": 2.6, "median_lifetime_ps": 7.5, "percent_of_heat_capacity_that_carries_half_the_heat": 0.27}, "frequency_below_which_heat_is_carried_cm-1": {"50%": 35, "90%": 69}, "percent_of_heat_by_frequency_cm-1": {"0 to 20": 12, "20 to 40": 54, "40 to 60": 23, "60 to 80": 3, "80 to 100": 3, "100 to 120": 2, "over 120": 4}, "percent_of_heat_by_branch": {"1": 28, "2": 33, "3": 27, "4": 2, "5": 0, "6": 0, "7 to 69": 10}, "modes_that_carry_the_most_heat": [{"branch": 3, "at": "q = (1/11, 0, 0)", "equivalent_wavevectors": 2, "frequency_cm-1": 24, "speed_km_per_s": 4.5, "lifetime_ps": 17, "percent_of_heat": 4.8}, {"branch": 3, "at": "q = (0, 1/5, −1/5)", "equivalent_wavevectors": 2, "frequency_cm-1": 35, "speed_km_per_s": 4.3, "lifetime_ps": 12, "percent_of_heat": 4.2}, {"branch": 1, "at": "q = (1/11, 0, 0)", "equivalent_wavevectors": 2, "frequency_cm-1": 15, "speed_km_per_s": 2.8, "lifetime_ps": 33, "percent_of_heat": 3.5}, {"branch": 3, "at": "q = (0, 1/5, 0)", "equivalent_wavevectors": 2, "frequency_cm-1": 35, "speed_km_per_s": 4.3, "lifetime_ps": 9.3, "percent_of_heat": 3.4}, {"branch": 3, "at": "q = (0, 0, 1/5)", "equivalent_wavevectors": 2, "frequency_cm-1": 35, "speed_km_per_s": 4.4, "lifetime_ps": 8.2, "percent_of_heat": 3.2}, {"branch": 2, "at": "q = (1/11, 0, 0)", "equivalent_wavevectors": 2, "frequency_cm-1": 15, "speed_km_per_s": 2.9, "lifetime_ps": 27, "percent_of_heat": 3.0}, {"branch": 2, "at": "q = (0, 1/5, 0)", "equivalent_wavevectors": 2, "frequency_cm-1": 21, "speed_km_per_s": 2.7, "lifetime_ps": 16, "percent_of_heat": 2.4}, {"branch": 2, "at": "q = (0, 1/5, −1/5)", "equivalent_wavevectors": 2, "frequency_cm-1": 21, "speed_km_per_s": 2.8, "lifetime_ps": 15, "percent_of_heat": 2.2}], "heat_capacity_weighted_anharmonic_linewidth_percent_of_frequency": 7.1, "that_linewidth_without_four_phonon_scattering_percent": 4.0, "cubic_forces_at_classical_thermal_displacements_percent_of_harmonic": 25, "four_phonon_percent_of_heat_carrying_phonons_scattering": 18, "tunnelling_percent_of_conductivity": 32}, "structure": {"cell": {"a": 5.85, "b": 10.272, "c": 10.402, "alpha": 119.22, "beta": 90.44, "gamma": 90.03}, "sites": [["La", "1a", 0, 0, 0], ["La", "1a", 0.0014, 0.4138, 0.512], ["La", "1a", 0.0048, 0.8901, 0.409], ["La", "1a", 0.4951, 0.123, 0.7645], ["La", "1a", 0.4971, 0.6466, 0.8694], ["La", "1a", 0.5004, 0.5331, 0.2759], ["Cr", "1a", 0.7343, 0.7674, 0.6369], ["Ge", "1a", 0.0792, 0.4373, 0.9708], ["Ge", "1a", 0.587, 0.0988, 0.3058], ["S", "1a", 0.2143, 0.1021, 0.3088], ["S", "1a", 0.2259, 0.3582, 0.7474], ["S", "1a", 0.2292, 0.2863, 0.0451], ["S", "1a", 0.2288, 0.6631, 0.1139], ["S", "1a", 0.4853, 0.937, 0.8973], ["S", "1a", 0.5051, 0.8471, 0.4843], ["S", "1a", 0.5072, 0.5332, 0.5561], ["S", "1a", 0.707, 0.4335, 0.968], ["S", "1a", 0.7331, 0.8731, 0.1637], ["S", "1a", 0.7343, 0.2473, 0.2279], ["S", "1a", 0.7352, 0.1791, 0.5296], ["S", "1a", 0.963, 0.0017, 0.7235], ["S", "1a", 0.9635, 0.6853, 0.7889], ["S", "1a", 0.9833, 0.6, 0.3789]], "relaxed_in": "r²SCAN", "starting_structure": "a calculated one from the Materials Project"}, "ground_state": {"method": "r²SCAN", "program": "dft", "energy_above_hull_meV_per_atom": 0, "magnetic_order": "antiferromagnetic"}, "notes_on_the_results": {"notes": ["The direction of the lowest principal value lies 27° from the normal to a and c.", "The conductivity would be 19% higher without four-phonon scattering, and unchanged in the relaxation-time approximation.", "Our own correction for the longest sound waves, which phono3py's mesh samples poorly, gives 15% of the conductivity.", "The grains' walls are taken to scatter every phonon. The conductivity in grains includes 0.27 W/(m K) of tunnelling, which was calculated again with the walls' scattering added to the modes' widths. The values by axis within one grain include tunnelling.", "Tunnelling isn't calculated again for the mean values without four-phonon scattering and with one isotope of each element, but is held at 0.27 W/(m K).", "By the fitted force constants, the lowest optical mode at Γ is 53 cm⁻¹, with 84% of its kinetic energy on La (15% on La3 and 14% on La6) and 16% on S; and the lowest mode of the waves that double the cell, at q = (0, 1/2, 0), is 39 cm⁻¹, with 70% of its kinetic energy on La (15% on La1 and 15% on La6) and 22% on S. Under 40 cm⁻¹ the fit can be off by tens of cm⁻¹, and can hide a weak instability. A mode can be low because its atoms are heavy, so these shares needn't show which atom is held most loosely.", "At 600 K its phonons are strongly damped. Heat then also shifts their frequencies, which is left out, and can change the value by a third or more.", "A separate calculation of its harmonic spectrum, by frozen waves, found no imaginary mode at its own wavevectors.", "The remaining notes are on the crystal's structure and ground state.", "The crystal's relaxation began in space group P3 with 23 atoms in the primitive cell, and didn't keep that symmetry.", "Without a U, the gap in r²SCAN of a compound with moments on an open d shell can be several times too narrow."]}, "run_times": {"this_property": ["Drawing of randomly displaced supercells: 15 s on 4 vCPUs (AMD EPYC).", "r²SCAN single point, 144 runs (spin-polarised): from 38 s (138 atoms, 1 k-point) to 7.4 min (230 atoms, 4 k-points) on 16 vCPUs, summing to 6.0 h.", "r²SCAN single point, 2 runs (230 atoms, 2×2×2 k-mesh, spin-polarised): 5.0 to 5.3 min each on 32 vCPUs (Intel Xeon).", "PBEsol+U single point, 3 runs (46 atoms, spin-polarised): from 19 s (12 k-points) to 68 s (48 k-points) on 16 vCPUs (AMD EPYC), summing to 2.0 min.", "PBEsol+U search for the lowest filling of the orbitals (46 atoms, 4 k-points, spin-polarised, light settings): 5.3 min on 4 vCPUs (AMD EPYC).", "PBEsol+U relaxation (46 atoms, 12 k-points, spin-polarised, 8 steps): 1.7 min on 16 vCPUs (AMD EPYC).", "PBEsol+U single point with band energies, 3 runs (46 atoms, 48 k-points, spin-polarised): from 1.8 min (bands at 15 k-points) to 6.9 min (bands at 105 k-points) on 16 vCPUs (AMD EPYC), summing to 12 min.", "PBEsol+U DFPT permittivity and Born charges with their ground state (46 atoms, 3×3×3 k-mesh, further k-points of its own for the field's response, spin-polarised): 6.2 min on 16 vCPUs (AMD EPYC).", "phono3py and FourPhonon, phonon Boltzmann transport with three-phonon scattering and randomly sampled four-phonon processes, after a fit of force constants to given forces (23 atoms, 275 three-phonon q-points): 2.0 h on 16 vCPUs (AMD EPYC).", "Together these used 139 vCPU-hours."]}}